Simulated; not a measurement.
{"material": "amorphous SiO₂/largely crystalline HfO₂ with an oxide layer of 75% V and 25% Sr", "family": "dipole layers between amorphous silica and largely crystalline hafnia", "design": {"dopant": "V", "codopant": "Sr", "share": 25}, "added_cations_1e14_per_cm2": {"Sr": 1.81, "V": 5.44}, "method": "Learned potentials made this structure. NEP89 quenched the two films, and PET-MAD relaxed them, and then, with every mass set to 25 u, melted the middle of the stack at 5000 K, held it at 3200 K for 4.5 ps, cooled it to 1400 K in 9 ps and then to 100 K, and relaxed it. r²SCAN at 500 eV (PAW, Γ point, dipole correction) then relaxed it for up to 12 steps, towards 0.12 eV/Å. Atoms tagged 0 stayed where the potentials put them, and those tagged 2 moved as one body. The undoped stacks' and crystalline oxides' values were calculated beforehand in the DFT code, with the same PAW files. A threshold shift is the vacuum step of a blank, which is the same stack with a layer of HfO₂, less this stack's.", "check_against_measurements": "This method missed its check: for six elements, differences between mean shifts were 0.32 V off, where 0.25 was allowed and predicting no change gives 0.44. That supports a large change's direction, and not its size. The other quantities are unchecked. Measured with Sr alone, in other stacks: the most negative of five caps of unknown dose (Kirsch et al., Applied Physics Letters, 2008), whose shifts were 0.25 to 0.6 V in size (Sivasubramani et al., VLSI Symposium 2007). No measured shift was compared for V.", "limits": "There is no silicon channel, gate metal or fixed charge, and the layer was put at the interface by hand. The potentials have no explicit long-range electrostatics. PET-MAD's energies favour large dipoles more than r²SCAN's do, so it probably exaggerates differences between layers. The slab's free faces can set its gap. The melt's height is fixed by an assumed volume for each oxide, which the added thickness mostly repeats.", "note": "This is one small glass. Its step scatters from glass to glass by 0.6 to 1.2 V, depending on the layer, so only the mean of many is a prediction. A state's shares are as the DFT code divides it among the atoms, and another division would give other shares.", "zero_of_the_shifts": "The blank only adds HfO₂ to HfO₂, which should shift nothing, yet its vacuum step lies 0.26 ± 0.05 V from that of the stack with no layer, for an unknown cause. So the zero of these shifts is unsure by about that much, and those from the blank were mostly more negative than the measured ones.", "threshold_shift_of_all_cells_V": {"mean": -0.378, "standard_error": 0.071, "cells": 126, "mean_from_the_stack_with_no_layer": -0.111}, "r2SCAN": {"vacuum_step_hafnia_less_silica_eV": -0.762, "slab_gap_eV": 2.185, "highest_filled_state_shares": {"O": 0.95, "Si": 0.0, "Hf": 0.05, "Sr": 0.0, "V": 0.0}, "lowest_empty_state_shares": {"O": 0.24, "Si": 0.0, "Hf": 0.02, "Sr": 0.0, "V": 0.74}, "threshold_shift_V": -0.865, "largest_force_left_eV_per_angstrom": 0.062, "dopants": {"Sr": {"effective_coordination_number": 4.62, "oxygen_bond_angstrom": 2.471, "share_of_its_oxygens_on_Si": 0.2, "share_of_its_oxygens_on_Hf": 0.4}, "V": {"effective_coordination_number": 3.73, "oxygen_bond_angstrom": 1.727, "share_of_its_oxygens_on_Si": 0.24, "share_of_its_oxygens_on_Hf": 0.52}}, "Si_O_Si_bridges": 44, "oxygens_on_one_Si": 8, "O_O_bonds": 0}, "structure_from_the_learned_potentials": {"cell_angstrom": [10.5, 10.5, 30.0], "elements": "O O O Si O Si Si Si O O O O O O Si O Si Si O O O O O O Si O Si O O Si Si Si O Si O O O Si Si O O O O O O O O Si O O O Si O Si O O O O O O Si O Si O Si O Si O Si O Si O O O O O O O Hf O O O O O O Hf Hf Hf O Hf O Hf O O Hf O O O O O O O O O O Hf O O Hf O O O O Hf O Hf Hf O O O O Hf O Hf O O Hf O O O Hf Hf O O Hf Hf Hf Hf O Hf Hf O O Hf O Sr V O O O O V O O O O O O O O O V V O O V O V Sr", "tags": "1010001111111110011110001100010101011111001110111010111000000010011100001121121121221222111112221212112112221122111122222121122111112122222122211111111111111111111111111", "positions_angstrom": [[4.241, 8.563, 10.933], [4.009, 0.845, 5.873], [1.234, 3.186, 12.32], [4.506, 9.771, 5.988], [3.148, 3.468, 6.341], [2.521, 4.906, 6.937], [3.625, 4.895, 9.867], [8.956, 2.997, 9.378], [3.055, 4.679, 16.608], [7.294, 7.538, 13.655], [8.369, 2.703, 13.028], [0.403, 8.711, 12.478], [2.193, 4.896, 10.595], [8.422, 9.697, 12.622], [2.452, 3.396, 17.443], [4.399, 2.02, 8.233], [7.486, 9.611, 6.18], [3.773, 1.99, 9.82], [1.261, 6.072, 12.584], [3.964, 1.846, 14.114], [0.156, 0.699, 11.705], [7.993, 0.663, 6.038], [10.472, 0.589, 6.423], [8.596, 8.468, 5.765], [5.067, 9.985, 11.099], [6.679, 7.703, 11.294], [9.773, 7.464, 6.321], [3.448, 8.718, 5.277], [9.188, 4.302, 8.451], [1.956, 4.648, 12.177], [3.411, 1.947, 6.936], [7.111, 8.729, 12.53], [0.634, 7.739, 5.432], [0.854, 2.078, 11.148], [2.069, 1.305, 7.594], [2.179, 1.852, 10.202], [9.329, 6.675, 12.108], [9.842, 9.788, 11.822], [8.222, 6.221, 13.204], [7.728, 3.234, 10.425], [2.666, 6.396, 6.229], [0.243, 10.16, 8.818], [9.3, 9.137, 10.401], [4.326, 0.889, 10.894], [7.352, 5.083, 12.45], [9.349, 5.873, 6.248], [6.054, 9.951, 9.816], [0.343, 7.208, 11.834], [0.677, 7.49, 10.23], [8.902, 1.745, 8.317], [4.275, 3.465, 10.222], [9.834, 4.478, 6.962], [4.599, 5.922, 10.667], [7.447, 3.482, 12.04], [10.288, 2.821, 10.231], [1.863, 9.152, 7.117], [10.144, 7.732, 7.898], [6.03, 9.548, 5.407], [9.42, 3.087, 6.157], [0.948, 4.583, 7.111], [9.185, 1.55, 6.716], [3.348, 5.159, 8.294], [5.295, 7.348, 10.516], [7.209, 9.273, 7.742], [2.166, 7.961, 6.003], [5.83, 3.026, 12.288], [10.359, 8.596, 9.28], [8.876, 5.793, 19.748], [1.078, 0.036, 7.478], [4.611, 9.432, 7.586], [5.838, 8.989, 8.54], [5.655, 7.423, 8.929], [5.883, 9.83, 12.506], [2.642, 7.34, 16.425], [1.644, 4.356, 24.671], [6.282, 4.379, 20.949], [8.638, 2.844, 19.504], [4.083, 0.846, 24.72], [9.78, 0.88, 19.417], [6.399, 6.943, 18.878], [1.679, 2.609, 22.714], [5.022, 8.14, 17.231], [1.643, 0.856, 24.667], [6.895, 7.85, 24.671], [0.514, 0.747, 21.114], [5.52, 4.35, 23.197], [0.272, 4.352, 23.195], [8.188, 6.099, 24.295], [0.598, 2.379, 19.232], [9.997, 4.222, 19.124], [10.407, 1.202, 14.766], [2.069, 6.087, 20.55], [1.475, 10.043, 16.324], [4.085, 4.348, 24.721], [5.52, 0.848, 23.198], [9.333, 0.851, 24.723], [3.052, 7.914, 20.849], [1.681, 9.6, 22.713], [6.955, 5.724, 16.355], [9.336, 4.35, 24.721], [6.36, 0.93, 15.11], [8.245, 0.728, 20.729], [9.652, 2.603, 22.905], [7.17, 9.138, 16.277], [8.24, 9.365, 18.805], [8.187, 9.598, 24.296], [9.657, 9.604, 22.907], [4.404, 2.598, 22.908], [7.079, 9.601, 20.63], [5.816, 9.652, 18.998], [6.93, 6.101, 22.712], [9.655, 6.101, 22.902], [0.513, 7.816, 21.046], [6.945, 2.484, 20.52], [5.716, 7.848, 21.084], [9.683, 7.83, 19.41], [8.185, 2.6, 24.298], [4.405, 9.597, 22.905], [6.931, 9.595, 22.714], [6.895, 4.352, 24.668], [1.645, 7.849, 24.665], [4.509, 0.908, 19.086], [1.681, 6.097, 22.709], [3.255, 9.222, 16.73], [0.327, 9.583, 19.172], [4.405, 6.098, 22.905], [0.269, 0.854, 23.198], [5.682, 0.8, 21.032], [0.495, 4.422, 20.942], [5.952, 2.187, 18.867], [1.839, 9.588, 20.578], [2.05, 2.697, 20.616], [9.337, 7.849, 24.718], [3.046, 0.871, 20.556], [0.272, 7.85, 23.193], [5.523, 7.848, 23.198], [2.936, 6.098, 24.293], [2.935, 2.6, 24.296], [4.085, 7.848, 24.722], [7.12, 6.215, 20.609], [2.936, 9.597, 24.295], [6.929, 2.599, 22.715], [6.892, 0.849, 24.668], [4.504, 7.812, 19.333], [3.353, 4.512, 13.054], [4.708, 6.185, 15.621], [4.77, 0.678, 15.219], [4.264, 0.658, 16.916], [1.358, 4.37, 18.191], [5.479, 3.996, 14.706], [8.695, 7.317, 17.45], [8.571, 5.86, 16.391], [3.19, 9.465, 18.779], [3.23, 2.581, 18.612], [0.812, 6.611, 18.802], [8.891, 5.72, 14.605], [8.302, 7.964, 20.904], [4.224, 9.594, 14.906], [9.085, 4.416, 17.165], [9.742, 1.113, 17.302], [0.459, 6.028, 16.302], [1.736, 6.063, 17.266], [0.589, 1.02, 16.215], [1.732, 2.371, 16.419], [3.05, 4.36, 20.852], [4.645, 3.343, 13.486], [3.347, 6.286, 18.903], [6.965, 8.507, 17.701], [8.303, 2.432, 15.319]]}, "structure_after_r2SCAN": {"cell_angstrom": [10.5, 10.5, 30.0], "elements": "O O O Si O Si Si Si O O O O O O Si O Si Si O O O O O O Si O Si O O Si Si Si O Si O O O Si Si O O O O O O O O Si O O O Si O Si O O O O O O Si O Si O Si O Si O Si O Si O O O O O O O Hf O O O O O O Hf Hf Hf O Hf O Hf O O Hf O O O O O O O O O O Hf O O Hf O O O O Hf O Hf Hf O O O O Hf O Hf O O Hf O O O Hf Hf O O Hf Hf Hf Hf O Hf Hf O O Hf O Sr V O O O O V O O O O O O O O O V V O O V O V Sr", "tags": "1010001111111110011110001100010101011111001110111010111000000010011100001121121121221222111112221212112112221122111122222121122111112122222122211111111111111111111111111", "positions_angstrom": [[4.23, 8.569, 10.918], [4.009, 0.845, 5.873], [1.217, 3.166, 12.316], [4.506, 9.771, 5.988], [3.148, 3.468, 6.341], [2.521, 4.906, 6.937], [3.606, 4.889, 9.866], [8.952, 2.994, 9.371], [3.071, 4.567, 16.464], [7.341, 7.508, 13.603], [8.365, 2.693, 12.975], [0.376, 8.675, 12.478], [2.169, 4.868, 10.58], [8.415, 9.692, 12.597], [2.472, 3.29, 17.305], [4.399, 2.02, 8.233], [7.486, 9.611, 6.18], [3.764, 1.987, 9.815], [1.259, 6.052, 12.561], [3.983, 1.749, 14.008], [0.163, 0.666, 11.673], [7.993, 0.663, 6.038], [10.472, 0.589, 6.423], [8.596, 8.468, 5.765], [5.063, 9.985, 11.092], [6.654, 7.694, 11.285], [9.773, 7.464, 6.321], [3.448, 8.718, 5.277], [9.188, 4.302, 8.451], [1.947, 4.62, 12.167], [3.411, 1.947, 6.936], [7.113, 8.716, 12.511], [0.634, 7.739, 5.432], [0.842, 2.062, 11.142], [2.069, 1.305, 7.594], [2.171, 1.849, 10.196], [9.332, 6.632, 11.991], [9.839, 9.767, 11.81], [8.241, 6.192, 13.109], [7.706, 3.226, 10.384], [2.666, 6.396, 6.229], [0.243, 10.16, 8.818], [9.298, 9.108, 10.389], [4.32, 0.885, 10.884], [7.327, 5.067, 12.388], [9.349, 5.873, 6.248], [6.052, 9.951, 9.813], [0.35, 7.186, 11.8], [0.722, 7.51, 10.211], [8.902, 1.745, 8.317], [4.26, 3.463, 10.218], [9.834, 4.478, 6.962], [4.561, 5.928, 10.669], [7.43, 3.464, 11.994], [10.276, 2.816, 10.235], [1.863, 9.152, 7.117], [10.144, 7.732, 7.898], [6.03, 9.548, 5.407], [9.42, 3.087, 6.157], [0.948, 4.583, 7.111], [9.185, 1.55, 6.716], [3.348, 5.159, 8.294], [5.272, 7.344, 10.508], [7.209, 9.273, 7.742], [2.166, 7.961, 6.003], [5.825, 2.99, 12.22], [10.37, 8.594, 9.274], [8.898, 5.69, 19.604], [1.078, 0.036, 7.478], [4.611, 9.432, 7.586], [5.838, 8.989, 8.54], [5.655, 7.423, 8.929], [5.885, 9.821, 12.493], [2.69, 7.242, 16.283], [1.662, 4.256, 24.51], [6.314, 4.28, 20.785], [8.66, 2.745, 19.345], [4.101, 0.747, 24.56], [9.803, 0.785, 19.268], [6.432, 6.846, 18.706], [1.698, 2.51, 22.553], [5.063, 8.062, 17.088], [1.661, 0.756, 24.506], [6.914, 7.751, 24.51], [0.528, 0.648, 20.949], [5.539, 4.25, 23.036], [0.291, 4.253, 23.034], [8.207, 6.0, 24.134], [0.618, 2.28, 19.075], [10.02, 4.123, 18.975], [10.413, 1.12, 14.602], [2.092, 5.987, 20.403], [1.503, 9.94, 16.123], [4.104, 4.249, 24.56], [5.539, 0.749, 23.038], [9.352, 0.752, 24.562], [3.076, 7.82, 20.7], [1.7, 9.501, 22.552], [7.024, 5.618, 16.218], [9.355, 4.251, 24.56], [6.411, 0.83, 15.023], [8.261, 0.628, 20.568], [9.67, 2.504, 22.744], [7.234, 9.007, 16.127], [8.243, 9.257, 18.652], [8.205, 9.499, 24.136], [9.675, 9.504, 22.746], [4.422, 2.499, 22.747], [7.099, 9.502, 20.476], [5.833, 9.56, 18.838], [6.949, 6.002, 22.551], [9.673, 6.002, 22.741], [0.537, 7.718, 20.882], [6.968, 2.388, 20.356], [5.739, 7.743, 20.916], [9.702, 7.734, 19.26], [8.204, 2.501, 24.137], [4.424, 9.498, 22.744], [6.95, 9.496, 22.553], [6.914, 4.253, 24.507], [1.663, 7.75, 24.504], [4.535, 0.809, 18.949], [1.7, 5.998, 22.548], [3.266, 9.121, 16.569], [0.345, 9.485, 19.013], [4.424, 5.999, 22.744], [0.288, 0.755, 23.037], [5.7, 0.707, 20.867], [0.521, 4.325, 20.785], [5.981, 2.086, 18.703], [1.86, 9.492, 20.421], [2.071, 2.604, 20.463], [9.355, 7.749, 24.557], [3.059, 0.77, 20.408], [0.291, 7.75, 23.032], [5.542, 7.748, 23.037], [2.955, 5.998, 24.132], [2.954, 2.501, 24.135], [4.104, 7.748, 24.561], [7.144, 6.113, 20.453], [2.955, 9.498, 24.134], [6.947, 2.5, 22.554], [6.911, 0.75, 24.507], [4.515, 7.722, 19.186], [3.356, 4.466, 13.02], [4.762, 6.075, 15.57], [4.819, 0.575, 15.1], [4.288, 0.566, 16.777], [1.396, 4.273, 18.067], [5.484, 3.883, 14.658], [8.752, 7.215, 17.297], [8.64, 5.776, 16.256], [3.206, 9.365, 18.622], [3.258, 2.478, 18.466], [0.838, 6.508, 18.653], [8.961, 5.678, 14.472], [8.329, 7.867, 20.755], [4.274, 9.487, 14.778], [9.157, 4.321, 17.014], [9.771, 1.004, 17.141], [0.514, 5.928, 16.157], [1.778, 5.958, 17.135], [0.608, 0.913, 16.043], [1.742, 2.267, 16.282], [3.073, 4.269, 20.697], [4.639, 3.266, 13.428], [3.377, 6.193, 18.737], [6.968, 8.397, 17.554], [8.328, 2.358, 15.256]]}, "run_times": ["melt and quench of 2 cells with the learned potential PET-MAD, 64 runs (169 atoms): 2,301 to 7,429 s each on 4 vCPUs (AMD EPYC, Intel Xeon).", "r²SCAN relaxation, 128 runs (169 atoms): 111 to 795 s each on 16 vCPUs (AMD EPYC, Intel Xeon).", "HSE06 single point, 4 runs (169 atoms): 723 to 1,147 s each on 16 vCPUs (AMD EPYC, Intel Xeon)."]}